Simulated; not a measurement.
{"formula": "Ca2Mg3Pt2", "space_group": "C2/m", "property": "electric field gradients and quadrupole couplings", "method": {"name": "r²SCAN", "program": "dft", "known_error": "These runs use's own PAW data, which differ from the ground state's."}, "notes": ["The gradients are for atoms at rest. Vzz is the tensor's principal value of largest size. A coupling is the size of eQVzz/h, for the isotope's tabulated quadrupole moment Q (Stone, IAEA, INDC(NDS)-0833, 2021). A site's number counts its element's sites in the structure's order.", "Spin–orbit coupling is left out, which can move the gradients at and beside Pt. In our tests it moved some heavy elements' by next to nothing, and Bi's in Bi₂Se₃ by over half.", "We haven't compared a gradient at Pt with measurement, so the known error doesn't cover it."], "caution": "Some of these results are doubtful; see the notes after them.", "values": {"sites": {"Ca": {"Vzz_1e21_V_per_m2": -2.5, "asymmetry": 0.53, "isotope": "43Ca", "quadrupole_coupling_size_MHz": 2.47, "highest_NQR_line_MHz": 0.514}, "Mg1": {"Vzz_1e21_V_per_m2": 2.81, "asymmetry": 0.13, "isotope": "25Mg", "quadrupole_coupling_size_MHz": 13.5, "highest_NQR_line_MHz": 4.04}, "Mg2": {"Vzz_1e21_V_per_m2": -1.41, "asymmetry": 0.92, "isotope": "25Mg", "quadrupole_coupling_size_MHz": 6.79, "highest_NQR_line_MHz": 1.82}, "Pt": {"Vzz_1e21_V_per_m2": -11.6, "asymmetry": 0.92, "Vzz_axis": "towards a neighbouring Mg"}}}, "structure": {"cell": {"a": 10.523, "b": 4.239, "c": 7.614, "beta": 113.48}, "sites": [["Ca", "4i", 0.3539, 0, 0.2059], ["Mg", "2a", 0, 0, 0], ["Mg", "4i", 0.141, 0, 0.4374], ["Pt", "4i", 0.3552, 0, 0.7904]], "relaxed_in": "r²SCAN", "starting_structure": "a calculated one from the Alexandria database"}, "ground_state": {"method": "r²SCAN", "program": "dft", "energy_above_hull_meV_per_atom": 26, "magnetic_order": "none"}, "notes_on_the_results": {"notes": ["By Löwdin's projections in the DFT code, Pt's d orbitals hold 9.40 electrons, and dxy + dx²−y² − (dxz + dyz)/2 − dz² is 0.00, with z along the axis of Vzz. These counts move charge from anions to cations, so they compare only between sites with like neighbours, and to about 0.03 electron. A positive imbalance makes Vzz more positive, but uneven p orbitals, which aren't counted, often outweigh it.", "The gradient at Pt is what is left of large parts that cancel.", "At Ca, Mg1 and Mg2, a coarser mesh of k-points may change the gradient by up to a quarter, or by 0.04 × 10²¹ V/m² where it is small.", "Where the asymmetry is near 1, Vzz's sign and axis say little."]}, "run_times": {"this_property": ["r²SCAN single point with electric field gradients (7 atoms, 2,800 k-points): 61 s on 16 vCPUs (Intel Xeon).", "r²SCAN single point with electric field gradients on a coarser k-mesh as a check (7 atoms, 1,323 k-points): 2.4 min on 4 vCPUs (Intel Xeon).", "r²SCAN single point (7 atoms, 576 k-points): 11 s on 16 vCPUs (AMD EPYC).", "Together these used 29 vCPU-minutes."]}}